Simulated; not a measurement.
{"formula": "TlAgTiBr6", "space_group": "P312", "property": "electric field gradients and quadrupole couplings", "method": {"name": "r²SCAN+rVV10", "program": "dft", "known_error": "In our tests on 74 crystals, 83 quadrupole couplings of various elements lay typically 10% from the measured ones, and within 25% four times in five, though small ones can be far off."}, "notes": ["The gradients are for atoms at rest. Vzz is the tensor's principal value of largest size. A coupling is the size of eQVzz/h, for the isotope's tabulated quadrupole moment Q (Stone, IAEA, INDC(NDS)-0833, 2021).", "Spin–orbit coupling is left out, which can move the gradients at and beside Tl. In our tests it moved some heavy elements' by next to nothing, and Bi's in Bi₂Se₃ by over half.", "We haven't compared a gradient at Tl with measurement, so the known error doesn't cover it.", "The remaining notes are on the crystal's structure and ground state.", "r²SCAN+rVV10 puts Cu's and Ag's filled d levels too high, so such a compound's gap is typically 1 to 2 eV too narrow, and can close."], "structure": {"cell": {"a": 7.078, "c": 6.567}, "sites": [["Tl", "1a", 0, 0, 0], ["Ag", "1d", "1/3", "2/3", 0.5], ["Ti", "1f", "2/3", "1/3", 0.5], ["Br", "6l", 0.3917, 0.0329, 0.725]], "relaxed_in": "r²SCAN+rVV10", "starting_structure": "a calculated one from the Alexandria database"}, "values": {"sites": {"Tl": {"Vzz_1e21_V_per_m2": -0.26, "asymmetry": 0.0}, "Ag": {"Vzz_1e21_V_per_m2": 0.88, "asymmetry": 0.0}, "Ti": {"Vzz_1e21_V_per_m2": -0.125, "asymmetry": 0.0, "isotope": "49Ti", "quadrupole_coupling_size_MHz": 0.748, "highest_NQR_line_MHz": 0.16}, "Br": {"Vzz_1e21_V_per_m2": 18.0, "asymmetry": 0.51, "Vzz_axis": "towards a neighbouring Ti", "isotope": "79Br", "quadrupole_coupling_size_MHz": 134, "highest_NQR_line_MHz": 69.9}}}, "ground_state": {"method": "r²SCAN+rVV10", "program": "dft", "energy_above_hull_meV_per_atom": 66, "magnetic_order": "none"}, "notes_on_the_results": {"notes": ["By Löwdin's projections, Br's p orbital along the axis of Vzz holds 1.68 electrons, and the two across it 1.84 each on average. These counts move charge from anions to cations, so they compare only between sites with like neighbours, and to about 0.03 electron. In our tests an imbalance of under 0.2 electron followed the gradient poorly."]}, "run_times": {"this_property": ["r²SCAN+rVV10 single point with electric field gradients (9 atoms, 150 k-points): 19 s on 4 vCPUs (Intel Xeon).", "r²SCAN+rVV10 single point (9 atoms, 150 k-points): 41 s on 4 vCPUs (Intel Xeon).", "Together these used 4.0 vCPU-minutes."]}}